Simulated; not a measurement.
{"formula": "Na2Ni2TeO6", "space_group": "C2/m", "property": "relaxed structure and formation energy", "method": {"name": "r²SCAN+U (U = 2.4 eV on Ni)", "program": "dft", "known_error": "On oxides and halides with a U in our tests, it missed measured formation enthalpies by 0.03 eV per atom and volumes by 1% on average. Its competing phases and elements may have used any of our builds. Put on one zero, their energies agreed within 0.13 meV per atom in nine of ten, but about one magnetic run in fifty ended in another state."}, "notes": ["A learned potential took the relaxation's first steps, and DFT finished it. No distortion of lower symmetry was looked for, except any that an order of spins or orbitals brings, so the crystal may be unstable against one.", "The values with spin–orbit coupling rest on a further run, with no atom moved and the spins started along c. All the others leave it out.", "The hull is built from a list of measured and predicted phases of these elements, in the same method. Most of those were relaxed by a learned potential and then loosely by DFT, which in a few left the potential's cell as it was.", "The energies of the metals with a U, and of O₂, F₂ and Cl₂, each have a shift that is fitted to measured formation enthalpies.", "A label such as O1 counts that element's sites, in the structure's order.", "The formation energy is relative to bcc Na, Ni's fitted energy, trigonal Te and O₂'s fitted energy.", "Our list of phases has no other structure of this formula, so none was compared.", "Its gap is called direct or indirect in the zone of the magnetic cell, which is twice as large as the crystal's primitive cell and folds its bands.", "In our tests on oxides of divalent Mn or Ni, the gap in r²SCAN with a U was mostly too narrow, by up to 1.8 eV.", "r²SCAN+U can choose the wrong magnetic order, or give one to a crystal that really has none."], "values": {"formation_energy_eV_per_atom": -1.55, "energy_above_hull_meV_per_atom": 0, "band_gap_eV": 3.02, "gap_is_direct": true, "least_direct_gap_eV": 3.02, "density_g_per_cm3": 5.0, "volume_Å3_per_atom": 11.69, "magnetic_order": "antiferromagnetic", "kind_of_order_is_decided_in_this_method": true, "net_moment_μB_per_formula_unit": 0.0, "formation_energy_with_spin_orbit_eV_per_atom": -1.543, "band_gap_with_spin_orbit_eV": 3.02, "dimensions_of_bonding": 3, "is_polar": false, "nearest_neighbours_Å": {"Te–O": 1.94, "Ni–O": 2.07, "Na–O": 2.37}, "neighbours": {"Na": "6 O (2 at 2.37, 2 at 2.39 and 2 at 2.42 Å) [NaO₆ octahedron, angles 71 to 105°]", "Ni": "6 O (2 at 2.07, 2 at 2.09 and 2 at 2.12 Å) [NiO₆ octahedron, angles 79 to 98°]", "Te": "6 O (2 at 1.94 and 4 at 1.95 Å) [TeO₆ octahedron, angles 86 to 94°]", "O1": "1 Te at 1.94 Å, 2 Ni at 2.09 Å and 2 Na at 2.39 Å", "O2": "1 Te at 1.95 Å, 2 Ni at 2.07 and 2.12 Å and 2 Na at 2.37 and 2.42 Å"}, "shortest_distances_of_other_pairs_Å": {"Na–Na": 2.93, "Ni–Ni": 2.96, "Na–Ni": 3.19}, "lowest_mixture_of_other_formulas": [{"formula": "Na4NiTeO6", "space_group": "P-1", "share_of_atoms": 0.545, "formation_energy_eV_per_atom": -1.713}, {"formula": "Ni3TeO6", "space_group": "R3", "share_of_atoms": 0.455, "formation_energy_eV_per_atom": -1.263, "structure_is_from": "the Materials Project"}], "energy_above_that_mixture_meV_per_atom": -41}, "structure": {"cell": {"a": 5.275, "b": 8.986, "c": 5.758, "beta": 109.59}, "sites": [["Na", "4g", 0, 0.1785, 0], ["Ni", "4h", 0, 0.3351, 0.5], ["Te", "2c", 0, 0, 0.5], ["O", "4i", 0.2357, 0, 0.3044], ["O", "8j", 0.2234, 0.1583, 0.6958]], "relaxed_in": "r²SCAN+U (U = 2.4 eV on Ni)", "before_relaxation": {"source": "a calculated one from the Open Quantum Materials Database", "space_group": "C2/m", "cell": {"a": 5.258, "b": 8.973, "c": 5.743, "beta": 109.52}, "sites": [["Na", "4g", 0, 0.1777, 0], ["Ni", "4h", 0, 0.3351, 0.5], ["Te", "2c", 0, 0, 0.5], ["O", "4i", 0.239, 0, 0.3024], ["O", "8j", 0.2257, 0.1595, 0.6983]]}}, "notes_on_the_results": {"notes": ["Through its 6 O, Na shares edges with 3 Na, 4 Ni and 2 Te, and corners with 4 Ni and 2 Te. Through its 6 O, Ni shares edges with 4 Na, 3 Ni and 3 Te, and corners with 4 Na. Through its 6 O, Te shares edges with 4 Na and 6 Ni, and corners with 4 Na.", "The relaxed crystal is itself among the listed phases, one from OQMD.", "Occupations of the d shells' natural orbitals, out of 1 for each spin, with U = 2.4 eV on Ni: Ni, majority 1.00 × 5 and minority 1.00 × 2, 0.99, 0.16, 0.15."]}, "run_times": {"relaxation_and_ground_state": ["The learned potential PET-OMat, first guess at the structure, which DFT may not use (11 atoms): 10 s on 4 vCPUs (AMD EPYC).", "r²SCAN+U single point, 14 runs: from 4 s (11 atoms, 48 k-points, light settings) to 30 s (22 atoms, 24 k-points, spin-polarised, light settings) on 4 vCPUs, summing to 2.6 min.", "r²SCAN+U single point, 5 runs (spin-polarised): from 5 s (22 atoms, 32 k-points, light settings) to 31 s (11 atoms, 294 k-points) on 16 vCPUs, summing to 61 s.", "r²SCAN+U relaxation (11 atoms, 84 k-points, spin-polarised, 5 steps): 9 s on 16 vCPUs (Intel Xeon).", "r²SCAN+U single point with band energies, 3 runs (22 atoms, spin-polarised): from 10 s (30 k-points, bands at 11 k-points) to 24 s (147 k-points, bands at 88 k-points) on 16 vCPUs (Intel Xeon), summing to 49 s.", "r²SCAN+U+SOC single point with band energies (22 atoms, 30 k-points, bands at 11 k-points): 28 s on 16 vCPUs (Intel Xeon).", "Together these used 50 vCPU-minutes."]}}